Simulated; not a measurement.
{"formula": "MgSiN2", "space_group": "Pna2_1", "property": "band gap", "method": {"name": "HSE06, without phonons or spin–orbit coupling, but for the values that name the coupling", "program": "dft"}, "notes": ["Coordinates of k are in the reciprocal axes of the conventional cell."], "caution": "The crystal's structure or ground state is in some doubt; see the notes after the results.", "values": {"band_gap_eV": 5.53, "gap_type": "indirect", "valence_top_at": "zone-boundary point k = (0, 0.5, 0.5)", "conduction_bottom_at": "Γ", "least_direct_gap_eV": 5.98, "least_direct_gap_at": "Γ", "band_gap_with_spin_orbit_eV": 5.53}, "measured": ["The measured least direct gap is 6.35 eV, at an unstated temperature, from a Tauc plot of transmittance, on a film (Hu et al., arXiv:2504.00875, 2025).", "The measured optical gap is 5.77 eV, fitted as an indirect gap, at an unstated temperature, from a Tauc plot of transmittance, on a film, taken here to be of the form with space group Pna2_1 (Hu et al., arXiv:2504.00875, 2025).", "A measured gap includes the effects of vibrations and of spin–orbit coupling, which usually narrow it, and an optical one is lower again by the exciton's binding. Where the gap is indirect, a value that isn't said to be direct or indirect may be the lowest direct gap.", "A measured optical gap includes the effect of vibrations, which usually narrow it, by as much as 1 eV in the widest gaps. The exciton's binding lowers it too, and only some calculations include that. It can lie above a calculated one where the gap is indirect or forbidden, or where it is read from a Tauc plot, which depends on the kind of transition that is assumed.", "Measured: band gap 5.6 eV (X-ray emission and absorption).", "Measured: band gap 5.6 eV (wurtzite-type superstructure, orthorhombic, powder, X-ray absorption and emission spectroscopy).", "Measured on MgSiN2 (Pna21): smallest direct gap 6.35 eV (film, optical transmittance)."], "structure": {"cell": {"a": 5.271, "b": 6.454, "c": 4.985}, "sites": [["Mg", "4a", 0.0846, 0.1228, 0], ["Si", "4a", 0.0701, 0.6255, 0.0124], ["N", "4a", 0.0484, 0.5953, 0.3594], ["N", "4a", 0.1094, 0.1557, 0.423]], "relaxed_in": "r²SCAN", "starting_structure": "a calculated one from the Materials Project"}, "ground_state": {"method": "r²SCAN", "program": "dft", "energy_above_hull_meV_per_atom": 0, "band_gap_eV": 4.76, "magnetic_order": "none"}, "notes_on_the_results": {"notes": ["Spin–orbit coupling doesn't change the gap in r²SCAN on this structure, and so is taken not to change HSE06's.", "The remaining notes are on the crystal's structure and ground state.", "Learned potentials relaxed some other structures of this formula and put them higher, and DFT didn't calculate them, so one may still be lower."], "on_the_method": {"known_error": "In our tests on crystals other than halides to which it gave 4 to 6 eV, HSE06 missed 14 measured band gaps by 0.4 eV on average, nearly always too narrow, and 28 edges of absorption by as much, either way."}}, "run_times": {"this_property": ["HSE06 single point with band energies (16 atoms, 36 k-points, bands at 1 k-point): 28 s on 16 vCPUs (AMD EPYC).", "r²SCAN+SOC single point with band energies (16 atoms, 72 k-points, with a search for the band edges): 2.0 min on 16 vCPUs (Intel Xeon).", "Together these used 40 vCPU-minutes.", "Of these, the runs added for a study of the band edges with spin–orbit coupling used 33 vCPU-minutes."]}}